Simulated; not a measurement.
{"formula": "K2CuNbS4", "space_group": "Fddd", "property": "surface energy and band edges", "of": {"face": "(0 1 1)", "termination": "K, with S at 0.24 Å beneath it as cut"}, "method": {"name": "r²SCAN+rVV10 on a slab, with HSE06 for the band edges that are marked so", "program": "dft", "known_error": "In our tests on ten faces, ionisation energies were on average 0.4 eV off in HSE06 and 0.8 in r²SCAN, and up to 1.1 and 1.7 too low (MgO), and seven faces' affinities 0.3 and 0.4 eV off on average, and up to 0.9 and 1.2; the surface energy is untested."}, "notes": ["The cut breaks 16.5 K–S (3.36 to 3.49 Å) bonds per nm², for the two new faces together.", "The slab is bare and stoichiometric. A learned potential (PET-OMat) chose its cut and starting positions, from which r²SCAN+rVV10 relaxed it, with its middle held. A reconstruction may have been missed.", "The remaining notes are on the crystal's structure and ground state.", "r²SCAN+rVV10 puts Cu's and Ag's filled d levels too high, so such a compound's gap is typically 0.6 to 1.1 eV too narrow, and can close."], "values": {"surface_energy_J_per_m2": 0.25, "ionisation_energy_eV": 4.34, "electron_affinity_eV": 2.14, "ionisation_energy_hse06_eV": 4.85, "electron_affinity_hse06_eV": 1.86, "gap_at_face_eV": 2.2, "tensile_surface_stress_averaged_over_directions_N_per_m": 0.2, "outer_atoms_move_out_from_slab_middle_A": {"K": -0.24}}, "structure": {"origin_choice": 2, "cell": {"a": 5.525, "b": 12.969, "c": 22.868}, "sites": [["K", "16g", 0.125, 0.125, 0.446], ["Cu", "8a", 0.125, 0.125, 0.125], ["Nb", "8b", 0.125, 0.125, 0.625], ["S", "32h", 0.1196, 0.2732, 0.9313]], "relaxed_in": "r²SCAN+rVV10", "starting_structure": "a measured one from the Crystallography Open Database", "slab": {"atoms": 48, "thickness_A": 16.9, "surface_cell": {"a": 5.52, "b": 13.14, "gamma": 90.0}}}, "ground_state": {"method": "r²SCAN+rVV10", "program": "dft", "energy_above_hull_meV_per_atom": 0, "magnetic_order": "none"}, "run_times": {"this_property": ["The learned potential PET-OMat, first guess at the structure, which DFT may not use (16 atoms): 10 s on 4 vCPUs (Intel Xeon).", "The learned potential PET-OMat, screening and relaxations of candidate slabs, 3 runs (at most 128 atoms): from 52 s (1 face) to 6.5 min (15 faces) on 16 vCPUs (AMD EPYC), summing to 8.7 min.", "r²SCAN+rVV10 relaxation in a fixed cell, 6 runs (cell with vacuum): from 15 s (32 atoms, 6 k-points, 5 steps) to 40 s (16 atoms, 9 k-points, 4 steps) on 16 vCPUs, summing to 2.9 min.", "r²SCAN+rVV10 single point, 6 runs: from 7 s (16 atoms, 32 k-points) to 50 s (32 atoms, 3 k-points, cell with vacuum) on 4 vCPUs, summing to 1.9 min.", "r²SCAN+rVV10 single point, 6 runs (cell with vacuum): from 9 s (32 atoms, 12 k-points) to 28 s (48 atoms, 8 k-points) on 16 vCPUs, summing to 1.8 min.", "r²SCAN+rVV10 single point with band energies, 3 runs (cell with vacuum): from 47 s (32 atoms, 12 k-points, bands at 29 k-points) to 74 s (48 atoms, 8 k-points, bands at 18 k-points) on 16 vCPUs (Intel Xeon), summing to 2.8 min.", "r²SCAN+rVV10 single point with band energies, 2 runs (16 atoms, bands at 1 k-point): 12 s (30 k-points) and 45 s (24 k-points) on 4 vCPUs (Intel Xeon).", "HSE06 single point with band energies (16 atoms, 30 k-points, bands at 2 k-points): 33 s on 16 vCPUs (Intel Xeon).", "HSE06 single point, 3 runs (cell with vacuum): from 18 s (16 atoms, 6 k-points) to 63 s (32 atoms, 6 k-points) on 16 vCPUs (Intel Xeon), summing to 2.3 min.", "Together these used 5.3 vCPU-hours.", "These runs were for 3 cuts of its faces together."]}}